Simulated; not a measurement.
{"material": "amorphous B₀.₇Y₀.₃O₁.₅ on GaN", "family": "amorphous insulators on GaN and silicon carbide", "design": {"channel": "GaN", "host": "B", "guest": "Y", "share": 0.3, "nitrogen": 0}, "what": "one periodic stack of amorphous B₀.₇Y₀.₃O₁.₅ and GaN(0001), with two interfaces", "formula": "Ga120Y15B35H18N120O84", "method": "Quenched from the melt with the learned potential PET-MAD, and partly relaxed in r²SCAN with the channel's inner planes held. The barriers use this stack's line-up, HSE06 edges for the channel, and dielectric-dependent PBE0 edges for the vibrating glass. The channel is two mirrored halves, whose backs are capped with hydrogen and face each other across a gap.", "check_against_measurements": {"summary": "Barriers for holes were compared with 18 photoemission values from three groups, mostly of simple oxides on GaN. A change of insulator within one group's values was 0.63 eV off, against 1.03 eV for predicting no change, but among the metal oxides alone it was hardly better than predicting no change. Barriers for electrons failed the same check (1.6 eV off, no better than no change), and oxynitrides, the interface's own dipole and the other properties are unchecked.", "properties": {"barrier for holes": {"bar": "missed, with an error in a change of 0.63 eV, where 0.5 was allowed and predicting no change gives 1.03", "least_change_taken_as_resolved": "0.65 eV"}}, "failed": {"barrier for electrons": "an error in a change of 1.63 eV, against a bar of 0.50 and 1.60 for predicting no change"}}, "known_limit": "Against 12 measured cases on GaN and SiC, ten of this method's conduction edges were within about 0.8 eV, as often high as low. MgO's was about 3 eV too low, and that of an oxide of Al and Ti 1.5 eV too high. So a change in the barrier for electrons between insulators was no better than predicting none.", "caveats": ["By our own rule, a cell is partly crystallised if its cations' strongest Bragg peak is over half a perfect crystal's. Glassy ones have 0.15 to 0.4 of it, and some lie between.", "The hybrid's gaps of these glasses can miss those of real films by about 2 eV either way. Silica's is 9.9 eV against a measured 8.9 (Afanas'ev and Stesmans, 2000), and MgO's barriers on GaN are 2.3 eV for holes and 0.1 for electrons, against a measured 1.2 and 2.8 (Supardan and colleagues, 2019)."], "quench_ps": 13.8, "partly_crystallised": false, "strongest_bragg_peak_of_the_cations": 0.157, "barriers_ev": {"electrons": 3.857, "holes": 1.089}, "r2scan_gap_at_one_k_point_ev": 2.012, "largest_force_left_ev_angstrom": 0.045, "structure_from_learned_potential": {"lattice_angstrom": [[9.567, 5.524, 0.0], [-9.567, 5.524, 0.0], [0.0, 0.0, 46.606]], "sites_fractional": [["Ga", 0.9953, 0.4977, 0.6034], ["Ga", 0.1646, 0.835, 0.6004], ["Ga", 0.001, 0.999, 0.6029], ["Ga", 0.1649, 0.3267, 0.6008], ["Ga", 0.3303, 0.666, 0.5983], ["Ga", 0.3372, 0.1727, 0.5997], ["Ga", 0.4977, 0.5013, 0.6026], ["Ga", 0.6633, 0.8337, 0.6032], ["Ga", 0.5016, 0.0038, 0.5997], ["Ga", 0.6743, 0.338, 0.603], ["Ga", 0.8345, 0.6649, 0.6001], ["Ga", 0.8454, 0.1658, 0.6044], ["N", 0.1618, 0.6651, 0.5885], ["N", 0.3345, 0.0024, 0.5872], ["N", 0.1657, 0.1614, 0.5871], ["N", 0.3307, 0.5005, 0.5872], ["N", 0.4986, 0.8333, 0.5878], ["N", 0.507, 0.3398, 0.5884], ["N", 0.6648, 0.6676, 0.5891], ["N", 0.8315, 0.9945, 0.589], ["N", 0.674, 0.1669, 0.5902], ["N", 0.8354, 0.5001, 0.5866], ["N", 0.0009, 0.8357, 0.5878], ["N", 0.0026, 0.3349, 0.5883], ["Ga", 0.1645, 0.6655, 0.5461], ["Ga", 0.3333, 0.0003, 0.5456], ["Ga", 0.166, 0.1655, 0.5457], ["Ga", 0.333, 0.4994, 0.5457], ["Ga", 0.5008, 0.8334, 0.5457], ["Ga", 0.5021, 0.3352, 0.5464], ["Ga", 0.6661, 0.6667, 0.5467], ["Ga", 0.8331, 0.9994, 0.5469], ["Ga", 0.6691, 0.1677, 0.5471], ["Ga", 0.8338, 0.4998, 0.5458], ["Ga", 0.0001, 0.8343, 0.546], ["Ga", 0.0002, 0.3337, 0.5466], ["N", 0.0, 0.5, 0.5326], ["N", 0.1667, 0.8333, 0.5326], ["N", 0.0, 0.0, 0.5326], ["N", 0.1667, 0.3333, 0.5326], ["N", 0.3333, 0.6667, 0.5326], ["N", 0.3333, 0.1667, 0.5326], ["N", 0.5, 0.5, 0.5326], ["N", 0.6667, 0.8333, 0.5326], ["N", 0.5, 0.0, 0.5326], ["N", 0.6667, 0.3333, 0.5326], ["N", 0.8333, 0.6667, 0.5326], ["N", 0.8333, 0.1667, 0.5326], ["Ga", 0.0, 0.5, 0.4906], ["Ga", 0.1667, 0.8333, 0.4906], ["Ga", 0.0, 0.0, 0.4906], ["Ga", 0.1667, 0.3333, 0.4906], ["Ga", 0.3333, 0.6667, 0.4906], ["Ga", 0.3333, 0.1667, 0.4906], ["Ga", 0.5, 0.5, 0.4906], ["Ga", 0.6667, 0.8333, 0.4906], ["Ga", 0.5, 0.0, 0.4906], ["Ga", 0.6667, 0.3333, 0.4906], ["Ga", 0.8333, 0.6667, 0.4906], ["Ga", 0.8333, 0.1667, 0.4906], ["N", 0.1667, 0.6667, 0.4768], ["N", 0.3333, 1.0, 0.4768], ["N", 0.1667, 0.1667, 0.4768], ["N", 0.3333, 0.5, 0.4768], ["N", 0.5, 0.8333, 0.4768], ["N", 0.5, 0.3333, 0.4768], ["N", 0.6667, 0.6667, 0.4768], ["N", 0.8333, 1.0, 0.4768], ["N", 0.6667, 0.1667, 0.4768], ["N", 0.8333, 0.5, 0.4768], ["N", 0.0, 0.8333, 0.4768], ["N", 1.0, 0.3333, 0.4768], ["Ga", 0.1667, 0.6667, 0.4348], ["Ga", 0.3333, 1.0, 0.4348], ["Ga", 0.1667, 0.1667, 0.4348], ["Ga", 0.3333, 0.5, 0.4348], ["Ga", 0.5, 0.8333, 0.4348], ["Ga", 0.5, 0.3333, 0.4348], ["Ga", 0.6667, 0.6667, 0.4348], ["Ga", 0.8333, 1.0, 0.4348], ["Ga", 0.6667, 0.1667, 0.4348], ["Ga", 0.8333, 0.5, 0.4348], ["Ga", 0.0, 0.8333, 0.4348], ["Ga", 1.0, 0.3333, 0.4348], ["N", 0.0, 0.5, 0.4211], ["N", 0.1667, 0.8333, 0.4211], ["N", 0.0, 0.0, 0.4211], ["N", 0.1667, 0.3333, 0.4211], ["N", 0.3333, 0.6667, 0.4211], ["N", 0.3333, 0.1667, 0.4211], ["N", 0.5, 0.5, 0.4211], ["N", 0.6667, 0.8333, 0.4211], ["N", 0.5, 0.0, 0.4211], ["N", 0.6667, 0.3333, 0.4211], ["N", 0.8333, 0.6667, 0.4211], ["N", 0.8333, 0.1667, 0.4211], ["Ga", 0.0, 0.5, 0.3791], ["Ga", 0.1667, 0.8333, 0.3791], ["Ga", 0.0, 0.0, 0.3791], ["Ga", 0.1667, 0.3333, 0.3791], ["Ga", 0.3333, 0.6667, 0.3791], ["Ga", 0.3333, 0.1667, 0.3791], ["Ga", 0.5, 0.5, 0.3791], ["Ga", 0.6667, 0.8333, 0.3791], ["Ga", 0.5, 0.0, 0.3791], ["Ga", 0.6667, 0.3333, 0.3791], ["Ga", 0.8333, 0.6667, 0.3791], ["Ga", 0.8333, 0.1667, 0.3791], ["N", 0.1667, 0.6667, 0.3654], ["N", 0.3333, 1.0, 0.3654], ["N", 0.1667, 0.1667, 0.3654], ["N", 0.3333, 0.5, 0.3654], ["N", 0.5, 0.8333, 0.3654], ["N", 0.5, 0.3333, 0.3654], ["N", 0.6667, 0.6667, 0.3654], ["N", 0.8333, 1.0, 0.3654], ["N", 0.6667, 0.1667, 0.3654], ["N", 0.8333, 0.5, 0.3654], ["N", 0.0, 0.8333, 0.3654], ["N", 1.0, 0.3333, 0.3654], ["H", 0.3333, 1.0, 0.3435], ["H", 0.1667, 0.1667, 0.3435], ["H", 0.3333, 0.5, 0.3435], ["H", 0.5, 0.8333, 0.3435], ["H", 0.6667, 0.6667, 0.3435], ["H", 0.6667, 0.1667, 0.3435], ["H", 0.8333, 0.5, 0.3435], ["H", 0.0, 0.8333, 0.3435], ["H", 1.0, 0.3333, 0.3435], ["Ga", 0.9997, 0.4919, 0.0008], ["Ga", 0.1705, 0.8245, 0.0005], ["Ga", 0.9974, 0.9932, 0.9993], ["Ga", 0.1722, 0.3291, 0.0006], ["Ga", 0.3342, 0.6604, 0.0039], ["Ga", 0.3307, 0.1588, 0.9983], ["Ga", 0.5042, 0.4996, 0.0013], ["Ga", 0.6663, 0.8337, 0.9999], ["Ga", 0.5025, 0.0037, 0.0008], ["Ga", 0.6624, 0.334, 0.9978], ["Ga", 0.8367, 0.6677, 0.9998], ["Ga", 0.8388, 0.1687, 0.9994], ["N", 0.1639, 0.658, 0.0149], ["N", 0.3304, 0.9936, 0.0141], ["N", 0.1649, 0.158, 0.0131], ["N", 0.3376, 0.496, 0.0149], ["N", 0.4994, 0.8346, 0.0143], ["N", 0.4954, 0.3273, 0.0135], ["N", 0.6712, 0.6671, 0.014], ["N", 0.8337, 0.0003, 0.0134], ["N", 0.6723, 0.1723, 0.0126], ["N", 0.8335, 0.498, 0.0122], ["N", 0.0055, 0.8297, 0.0134], ["N", 0.0068, 0.3318, 0.0145], ["Ga", 0.1657, 0.6657, 0.0565], ["Ga", 0.3327, 0.9994, 0.0557], ["Ga", 0.1666, 0.1649, 0.0552], ["Ga", 0.3338, 0.4988, 0.0565], ["Ga", 0.5008, 0.8345, 0.056], ["Ga", 0.4992, 0.3318, 0.0553], ["Ga", 0.6676, 0.6671, 0.0557], ["Ga", 0.8336, 0.0004, 0.0553], ["Ga", 0.6681, 0.1682, 0.0551], ["Ga", 0.8329, 0.4996, 0.0551], ["Ga", 0.001, 0.8332, 0.0555], ["Ga", 0.0011, 0.333, 0.056], ["N", 0.0, 0.5, 0.0695], ["N", 0.1667, 0.8333, 0.0695], ["N", 0.0, 0.0, 0.0695], ["N", 0.1667, 0.3333, 0.0695], ["N", 0.3333, 0.6667, 0.0695], ["N", 0.3333, 0.1667, 0.0695], ["N", 0.5, 0.5, 0.0695], ["N", 0.6667, 0.8333, 0.0695], ["N", 0.5, 0.0, 0.0695], ["N", 0.6667, 0.3333, 0.0695], ["N", 0.8333, 0.6667, 0.0695], ["N", 0.8333, 0.1667, 0.0695], ["Ga", 0.0, 0.5, 0.1115], ["Ga", 0.1667, 0.8333, 0.1115], ["Ga", 0.0, 0.0, 0.1115], ["Ga", 0.1667, 0.3333, 0.1115], ["Ga", 0.3333, 0.6667, 0.1115], ["Ga", 0.3333, 0.1667, 0.1115], ["Ga", 0.5, 0.5, 0.1115], ["Ga", 0.6667, 0.8333, 0.1115], ["Ga", 0.5, 0.0, 0.1115], ["Ga", 0.6667, 0.3333, 0.1115], ["Ga", 0.8333, 0.6667, 0.1115], ["Ga", 0.8333, 0.1667, 0.1115], ["N", 0.1667, 0.6667, 0.1252], ["N", 0.3333, 1.0, 0.1252], ["N", 0.1667, 0.1667, 0.1252], ["N", 0.3333, 0.5, 0.1252], ["N", 0.5, 0.8333, 0.1252], ["N", 0.5, 0.3333, 0.1252], ["N", 0.6667, 0.6667, 0.1252], ["N", 0.8333, 1.0, 0.1252], ["N", 0.6667, 0.1667, 0.1252], ["N", 0.8333, 0.5, 0.1252], ["N", 0.0, 0.8333, 0.1252], ["N", 1.0, 0.3333, 0.1252], ["Ga", 0.1667, 0.6667, 0.1672], ["Ga", 0.3333, 1.0, 0.1672], ["Ga", 0.1667, 0.1667, 0.1672], ["Ga", 0.3333, 0.5, 0.1672], ["Ga", 0.5, 0.8333, 0.1672], ["Ga", 0.5, 0.3333, 0.1672], ["Ga", 0.6667, 0.6667, 0.1672], ["Ga", 0.8333, 1.0, 0.1672], ["Ga", 0.6667, 0.1667, 0.1672], ["Ga", 0.8333, 0.5, 0.1672], ["Ga", 0.0, 0.8333, 0.1672], ["Ga", 1.0, 0.3333, 0.1672], ["N", 0.0, 0.5, 0.1809], ["N", 0.1667, 0.8333, 0.1809], ["N", 0.0, 0.0, 0.1809], ["N", 0.1667, 0.3333, 0.1809], ["N", 0.3333, 0.6667, 0.1809], ["N", 0.3333, 0.1667, 0.1809], ["N", 0.5, 0.5, 0.1809], ["N", 0.6667, 0.8333, 0.1809], ["N", 0.5, 0.0, 0.1809], ["N", 0.6667, 0.3333, 0.1809], ["N", 0.8333, 0.6667, 0.1809], ["N", 0.8333, 0.1667, 0.1809], ["Ga", 0.0, 0.5, 0.2229], ["Ga", 0.1667, 0.8333, 0.2229], ["Ga", 0.0, 0.0, 0.2229], ["Ga", 0.1667, 0.3333, 0.2229], ["Ga", 0.3333, 0.6667, 0.2229], ["Ga", 0.3333, 0.1667, 0.2229], ["Ga", 0.5, 0.5, 0.2229], ["Ga", 0.6667, 0.8333, 0.2229], ["Ga", 0.5, 0.0, 0.2229], ["Ga", 0.6667, 0.3333, 0.2229], ["Ga", 0.8333, 0.6667, 0.2229], ["Ga", 0.8333, 0.1667, 0.2229], ["N", 0.1667, 0.6667, 0.2366], ["N", 0.3333, 1.0, 0.2366], ["N", 0.1667, 0.1667, 0.2366], ["N", 0.3333, 0.5, 0.2366], ["N", 0.5, 0.8333, 0.2366], ["N", 0.5, 0.3333, 0.2366], ["N", 0.6667, 0.6667, 0.2366], ["N", 0.8333, 1.0, 0.2366], ["N", 0.6667, 0.1667, 0.2366], ["N", 0.8333, 0.5, 0.2366], ["N", 0.0, 0.8333, 0.2366], ["N", 1.0, 0.3333, 0.2366], ["H", 0.3333, 1.0, 0.2585], ["H", 0.1667, 0.1667, 0.2585], ["H", 0.3333, 0.5, 0.2585], ["H", 0.5, 0.8333, 0.2585], ["H", 0.6667, 0.6667, 0.2585], ["H", 0.6667, 0.1667, 0.2585], ["H", 0.8333, 0.5, 0.2585], ["H", 0.0, 0.8333, 0.2585], ["H", 1.0, 0.3333, 0.2585], ["O", 0.6457, 0.207, 0.8963], ["O", 0.6442, 0.816, 0.962], ["O", 0.9327, 0.1724, 0.6387], ["O", 0.7907, 0.2796, 0.8347], ["O", 0.4923, 0.6792, 0.7053], ["O", 0.324, 0.7162, 0.6406], ["O", 0.8255, 0.4627, 0.9001], ["B", 0.3248, 0.8477, 0.6427], ["B", 0.3807, 0.3156, 0.9061], ["O", 0.0122, 0.1293, 0.6842], ["B", 0.1308, 0.8164, 0.8868], ["O", 0.9599, 0.9507, 0.9611], ["B", 0.4008, 0.911, 0.9126], ["O", 0.7489, 0.6682, 0.8378], ["O", 0.2848, 0.4659, 0.7213], ["O", 0.4048, 0.1908, 0.6373], ["B", 0.2645, 0.3616, 0.8424], ["O", 0.1884, 0.8691, 0.7163], ["O", 0.0292, 0.823, 0.9045], ["Y", 0.7209, 0.7299, 0.7205], ["B", 0.9951, 0.2715, 0.7618], ["B", 0.5379, 0.8398, 0.7542], ["B", 0.844, 0.3859, 0.6537], ["B", 0.1211, 0.7618, 0.7358], ["O", 0.7222, 0.3554, 0.6407], ["Y", 0.0992, 0.4668, 0.7061], ["O", 0.9777, 0.2962, 0.7334], ["Y", 0.0636, 0.6083, 0.7853], ["O", 0.3486, 0.0758, 0.8234], ["O", 0.6683, 0.8779, 0.7445], ["O", 0.0948, 0.6248, 0.7334], ["O", 0.8673, 0.7282, 0.6853], ["O", 0.4329, 0.824, 0.7345], ["O", 0.6839, 0.4556, 0.7452], ["B", 0.42, 0.7677, 0.8057], ["Y", 0.9834, 0.6215, 0.9299], ["B", 0.8825, 0.8274, 0.9482], ["Y", 0.2378, 0.6542, 0.8517], ["B", 0.3101, 0.0589, 0.7946], ["O", 0.2894, 0.6891, 0.6912], ["O", 0.3749, 0.6489, 0.8888], ["O", 0.337, 0.1292, 0.9591], ["Y", 0.9749, 0.9154, 0.7724], ["O", 0.2204, 0.3221, 0.9633], ["O", 0.6103, 0.0376, 0.8428], ["B", 0.4365, 0.7774, 0.7049], ["B", 0.4062, 0.0664, 0.9488], ["O", 0.2112, 0.9145, 0.8678], ["B", 0.4637, 0.343, 0.8563], ["O", 0.2646, 0.3213, 0.9134], ["O", 0.9882, 0.4621, 0.9596], ["O", 0.0189, 0.011, 0.6429], ["O", 0.4694, 0.7589, 0.832], ["B", 0.9801, 0.3353, 0.9504], ["Y", 0.4262, 0.0506, 0.7284], ["B", 0.3219, 0.4416, 0.6468], ["O", 0.4069, 0.4102, 0.8425], ["O", 0.0743, 0.7869, 0.7611], ["O", 0.381, 0.019, 0.9192], ["O", 0.9232, 0.9161, 0.873], ["Y", 0.5207, 0.681, 0.9321], ["O", 0.2557, 0.4999, 0.6633], ["O", 0.4788, 0.2667, 0.725], ["O", 0.6721, 0.1086, 0.6633], ["B", 0.7625, 0.5547, 0.766], ["O", 0.8817, 0.6634, 0.6375], ["B", 0.9255, 0.8604, 0.8978], ["O", 0.5023, 0.8981, 0.6866], ["O", 0.1333, 0.6959, 0.8924], ["O", 0.3905, 0.8128, 0.9319], ["B", 0.8307, 0.7128, 0.6573], ["O", 0.0252, 0.5253, 0.831], ["B", 0.7222, 0.1937, 0.6873], ["O", 0.5222, 0.5066, 0.9609], ["O", 0.9861, 0.752, 0.8219], ["Y", 0.0612, 0.9424, 0.6907], ["B", 0.2962, 0.6373, 0.6655], ["B", 0.9879, 0.1112, 0.6555], ["O", 0.6411, 0.3719, 0.9594], ["O", 0.219, 0.455, 0.8435], ["O", 0.0751, 0.3488, 0.9292], ["O", 0.7839, 0.6874, 0.7634], ["O", 0.9376, 0.9284, 0.7273], ["O", 0.6115, 0.8218, 0.8899], ["B", 0.4761, 0.7815, 0.8856], ["B", 0.353, 0.1418, 0.6614], ["O", 0.4355, 0.8907, 0.8853], ["Y", 0.7069, 0.871, 0.846], ["O", 0.5086, 0.3807, 0.9198], ["O", 0.1878, 0.7703, 0.9598], ["O", 0.7402, 0.7595, 0.6468], ["O", 0.8361, 0.3305, 0.6815], ["B", 0.87, 0.7644, 0.8253], ["O", 0.7498, 0.8976, 0.6874], ["O", 0.4592, 0.5218, 0.6406], ["O", 0.1633, 0.2261, 0.8385], ["O", 0.041, 0.3813, 0.7807], ["O", 0.8442, 0.1004, 0.8398], ["O", 0.8872, 0.2114, 0.9614], ["O", 0.6799, 0.1443, 0.7139], ["O", 0.3021, 0.0897, 0.6852], ["O", 0.4969, 0.0396, 0.9628], ["B", 0.7314, 0.3335, 0.8991], ["O", 0.2358, 0.314, 0.636], ["O", 0.8655, 0.6989, 0.9591], ["O", 0.5238, 0.5058, 0.7233], ["O", 0.2081, 0.8522, 0.6401], ["O", 0.3819, 0.2536, 0.8799], ["O", 0.1768, 0.0429, 0.7913], ["O", 0.5803, 0.3419, 0.8497], ["B", 0.1861, 0.3291, 0.936], ["Y", 0.1165, 0.0075, 0.8384], ["B", 0.7096, 0.8497, 0.6614], ["B", 0.5711, 0.9664, 0.6614], ["B", 0.4194, 0.5405, 0.7169], ["Y", 0.4689, 0.0956, 0.8621], ["O", 0.8301, 0.8176, 0.9203], ["O", 0.3846, 0.0525, 0.7723], ["B", 0.7434, 0.1404, 0.8394], ["Y", 0.8052, 0.4916, 0.834], ["O", 0.6316, 0.8879, 0.6437], ["O", 0.9537, 0.1353, 0.7684], ["Y", 0.8457, 0.071, 0.7223], ["O", 0.9763, 0.4651, 0.6426], ["O", 0.2792, 0.7195, 0.8034], ["O", 0.3166, 0.6418, 0.9641], ["O", 0.4579, 0.9621, 0.6404], ["B", 0.5551, 0.3985, 0.7318], ["B", 0.5563, 0.4145, 0.948], ["O", 0.823, 0.5151, 0.787], ["B", 0.2929, 0.7422, 0.953], ["O", 0.513, 0.8203, 0.7829], ["O", 0.8839, 0.8929, 0.8163], ["Y", 0.0086, 0.3112, 0.8253]]}, "structure_after_r2scan": {"lattice_angstrom": [[9.567, 5.524, 0.0], [-9.567, 5.524, 0.0], [0.0, 0.0, 46.606]], "sites_fractional": [["Ga", 0.9956, 0.4983, 0.6037], ["Ga", 0.1615, 0.8343, 0.6], ["Ga", 0.0017, 0.0024, 0.6035], ["Ga", 0.1664, 0.3309, 0.6005], ["Ga", 0.3315, 0.6687, 0.5993], ["Ga", 0.3372, 0.1714, 0.5994], ["Ga", 0.4951, 0.5007, 0.6026], ["Ga", 0.6692, 0.8312, 0.6037], ["Ga", 0.5004, 0.0024, 0.6019], ["Ga", 0.6734, 0.3401, 0.6029], ["Ga", 0.8318, 0.6645, 0.5995], ["Ga", 0.8413, 0.1653, 0.6046], ["N", 0.1629, 0.6658, 0.5884], ["N", 0.3342, 0.0014, 0.5874], ["N", 0.1671, 0.1646, 0.5874], ["N", 0.3306, 0.503, 0.587], ["N", 0.5023, 0.8345, 0.5892], ["N", 0.5059, 0.3398, 0.5882], ["N", 0.6622, 0.6648, 0.5883], ["N", 0.8323, 0.9962, 0.589], ["N", 0.6709, 0.1669, 0.5908], ["N", 0.8368, 0.5023, 0.5866], ["N", 0.999, 0.8372, 0.5879], ["N", 0.0006, 0.3343, 0.5886], ["Ga", 0.1648, 0.6653, 0.5463], ["Ga", 0.3337, 0.0003, 0.5458], ["Ga", 0.166, 0.1658, 0.546], ["Ga", 0.333, 0.5001, 0.5457], ["Ga", 0.5013, 0.8338, 0.5465], ["Ga", 0.5021, 0.3354, 0.5464], ["Ga", 0.6654, 0.6664, 0.5465], ["Ga", 0.8332, 0.9996, 0.5471], ["Ga", 0.6682, 0.1672, 0.5475], ["Ga", 0.8342, 0.5001, 0.5459], ["Ga", 0.9999, 0.8347, 0.5461], ["Ga", 0.9998, 0.3337, 0.5468], ["N", 0.0, 0.5, 0.5326], ["N", 0.1667, 0.8333, 0.5326], ["N", 0.0, 0.0, 0.5326], ["N", 0.1667, 0.3333, 0.5326], ["N", 0.3333, 0.6667, 0.5326], ["N", 0.3333, 0.1667, 0.5326], ["N", 0.5, 0.5, 0.5326], ["N", 0.6667, 0.8333, 0.5326], ["N", 0.5, 0.0, 0.5326], ["N", 0.6667, 0.3333, 0.5326], ["N", 0.8333, 0.6667, 0.5326], ["N", 0.8333, 0.1667, 0.5326], ["Ga", 0.0, 0.5, 0.4906], ["Ga", 0.1667, 0.8333, 0.4906], ["Ga", 0.0, 0.0, 0.4906], ["Ga", 0.1667, 0.3333, 0.4906], ["Ga", 0.3333, 0.6667, 0.4906], ["Ga", 0.3333, 0.1667, 0.4906], ["Ga", 0.5, 0.5, 0.4906], ["Ga", 0.6667, 0.8333, 0.4906], ["Ga", 0.5, 0.0, 0.4906], ["Ga", 0.6667, 0.3333, 0.4906], ["Ga", 0.8333, 0.6667, 0.4906], ["Ga", 0.8333, 0.1667, 0.4906], ["N", 0.1667, 0.6667, 0.4768], ["N", 0.3333, 1.0, 0.4768], ["N", 0.1667, 0.1667, 0.4768], ["N", 0.3333, 0.5, 0.4768], ["N", 0.5, 0.8333, 0.4768], ["N", 0.5, 0.3333, 0.4768], ["N", 0.6667, 0.6667, 0.4768], ["N", 0.8333, 1.0, 0.4768], ["N", 0.6667, 0.1667, 0.4768], ["N", 0.8333, 0.5, 0.4768], ["N", 0.0, 0.8333, 0.4768], ["N", 1.0, 0.3333, 0.4768], ["Ga", 0.1667, 0.6667, 0.4348], ["Ga", 0.3333, 1.0, 0.4348], ["Ga", 0.1667, 0.1667, 0.4348], ["Ga", 0.3333, 0.5, 0.4348], ["Ga", 0.5, 0.8333, 0.4348], ["Ga", 0.5, 0.3333, 0.4348], ["Ga", 0.6667, 0.6667, 0.4348], ["Ga", 0.8333, 1.0, 0.4348], ["Ga", 0.6667, 0.1667, 0.4348], ["Ga", 0.8333, 0.5, 0.4348], ["Ga", 0.0, 0.8333, 0.4348], ["Ga", 1.0, 0.3333, 0.4348], ["N", 0.0, 0.5, 0.4211], ["N", 0.1667, 0.8333, 0.4211], ["N", 0.0, 0.0, 0.4211], ["N", 0.1667, 0.3333, 0.4211], ["N", 0.3333, 0.6667, 0.4211], ["N", 0.3333, 0.1667, 0.4211], ["N", 0.5, 0.5, 0.4211], ["N", 0.6667, 0.8333, 0.4211], ["N", 0.5, 0.0, 0.4211], ["N", 0.6667, 0.3333, 0.4211], ["N", 0.8333, 0.6667, 0.4211], ["N", 0.8333, 0.1667, 0.4211], ["Ga", 0.0, 0.5, 0.3791], ["Ga", 0.1667, 0.8333, 0.3791], ["Ga", 0.0, 0.0, 0.3791], ["Ga", 0.1667, 0.3333, 0.3791], ["Ga", 0.3333, 0.6667, 0.3791], ["Ga", 0.3333, 0.1667, 0.3791], ["Ga", 0.5, 0.5, 0.3791], ["Ga", 0.6667, 0.8333, 0.3791], ["Ga", 0.5, 0.0, 0.3791], ["Ga", 0.6667, 0.3333, 0.3791], ["Ga", 0.8333, 0.6667, 0.3791], ["Ga", 0.8333, 0.1667, 0.3791], ["N", 0.1667, 0.6667, 0.3654], ["N", 0.3333, 1.0, 0.3654], ["N", 0.1667, 0.1667, 0.3654], ["N", 0.3333, 0.5, 0.3654], ["N", 0.5, 0.8333, 0.3654], ["N", 0.5, 0.3333, 0.3654], ["N", 0.6667, 0.6667, 0.3654], ["N", 0.8333, 1.0, 0.3654], ["N", 0.6667, 0.1667, 0.3654], ["N", 0.8333, 0.5, 0.3654], ["N", 0.0, 0.8333, 0.3654], ["N", 1.0, 0.3333, 0.3654], ["H", 0.3333, 1.0, 0.3435], ["H", 0.1667, 0.1667, 0.3435], ["H", 0.3333, 0.5, 0.3435], ["H", 0.5, 0.8333, 0.3435], ["H", 0.6667, 0.6667, 0.3435], ["H", 0.6667, 0.1667, 0.3435], ["H", 0.8333, 0.5, 0.3435], ["H", 0.0, 0.8333, 0.3435], ["H", 1.0, 0.3333, 0.3435], ["Ga", 0.9977, 0.4939, 0.0008], ["Ga", 0.1689, 0.8262, 0.0003], ["Ga", 0.9956, 0.995, 0.9991], ["Ga", 0.1702, 0.3308, 0.0007], ["Ga", 0.3325, 0.6619, 0.0033], ["Ga", 0.329, 0.1611, 0.9989], ["Ga", 0.5028, 0.5018, 0.0009], ["Ga", 0.6647, 0.8357, 0.0005], ["Ga", 0.5013, 0.0068, 0.0007], ["Ga", 0.6606, 0.3358, 0.9975], ["Ga", 0.8347, 0.6694, 0.9998], ["Ga", 0.837, 0.1704, 0.9994], ["N", 0.1627, 0.6595, 0.0148], ["N", 0.3289, 0.9953, 0.0143], ["N", 0.163, 0.1598, 0.0132], ["N", 0.3365, 0.4982, 0.0148], ["N", 0.4971, 0.8366, 0.0142], ["N", 0.4947, 0.33, 0.0136], ["N", 0.6697, 0.6686, 0.0142], ["N", 0.833, 0.0025, 0.0136], ["N", 0.6714, 0.1745, 0.0128], ["N", 0.8318, 0.4999, 0.0123], ["N", 0.0042, 0.8315, 0.0133], ["N", 0.0052, 0.3339, 0.0145], ["Ga", 0.1656, 0.6659, 0.0563], ["Ga", 0.3325, 0.9994, 0.0557], ["Ga", 0.1662, 0.1651, 0.0552], ["Ga", 0.3338, 0.4992, 0.0563], ["Ga", 0.5003, 0.8347, 0.0558], ["Ga", 0.4992, 0.3324, 0.0553], ["Ga", 0.6673, 0.667, 0.0557], ["Ga", 0.8336, 0.0009, 0.0553], ["Ga", 0.668, 0.1686, 0.055], ["Ga", 0.8325, 0.4998, 0.055], ["Ga", 0.001, 0.8334, 0.0553], ["Ga", 0.0008, 0.3333, 0.0559], ["N", 0.0, 0.5, 0.0695], ["N", 0.1667, 0.8333, 0.0695], ["N", 0.0, 0.0, 0.0695], ["N", 0.1667, 0.3333, 0.0695], ["N", 0.3333, 0.6667, 0.0695], ["N", 0.3333, 0.1667, 0.0695], ["N", 0.5, 0.5, 0.0695], ["N", 0.6667, 0.8333, 0.0695], ["N", 0.5, 0.0, 0.0695], ["N", 0.6667, 0.3333, 0.0695], ["N", 0.8333, 0.6667, 0.0695], ["N", 0.8333, 0.1667, 0.0695], ["Ga", 0.0, 0.5, 0.1115], ["Ga", 0.1667, 0.8333, 0.1115], ["Ga", 0.0, 0.0, 0.1115], ["Ga", 0.1667, 0.3333, 0.1115], ["Ga", 0.3333, 0.6667, 0.1115], ["Ga", 0.3333, 0.1667, 0.1115], ["Ga", 0.5, 0.5, 0.1115], ["Ga", 0.6667, 0.8333, 0.1115], ["Ga", 0.5, 0.0, 0.1115], ["Ga", 0.6667, 0.3333, 0.1115], ["Ga", 0.8333, 0.6667, 0.1115], ["Ga", 0.8333, 0.1667, 0.1115], ["N", 0.1667, 0.6667, 0.1252], ["N", 0.3333, 1.0, 0.1252], ["N", 0.1667, 0.1667, 0.1252], ["N", 0.3333, 0.5, 0.1252], ["N", 0.5, 0.8333, 0.1252], ["N", 0.5, 0.3333, 0.1252], ["N", 0.6667, 0.6667, 0.1252], ["N", 0.8333, 1.0, 0.1252], ["N", 0.6667, 0.1667, 0.1252], ["N", 0.8333, 0.5, 0.1252], ["N", 0.0, 0.8333, 0.1252], ["N", 1.0, 0.3333, 0.1252], ["Ga", 0.1667, 0.6667, 0.1672], ["Ga", 0.3333, 1.0, 0.1672], ["Ga", 0.1667, 0.1667, 0.1672], ["Ga", 0.3333, 0.5, 0.1672], ["Ga", 0.5, 0.8333, 0.1672], ["Ga", 0.5, 0.3333, 0.1672], ["Ga", 0.6667, 0.6667, 0.1672], ["Ga", 0.8333, 1.0, 0.1672], ["Ga", 0.6667, 0.1667, 0.1672], ["Ga", 0.8333, 0.5, 0.1672], ["Ga", 0.0, 0.8333, 0.1672], ["Ga", 1.0, 0.3333, 0.1672], ["N", 0.0, 0.5, 0.1809], ["N", 0.1667, 0.8333, 0.1809], ["N", 0.0, 0.0, 0.1809], ["N", 0.1667, 0.3333, 0.1809], ["N", 0.3333, 0.6667, 0.1809], ["N", 0.3333, 0.1667, 0.1809], ["N", 0.5, 0.5, 0.1809], ["N", 0.6667, 0.8333, 0.1809], ["N", 0.5, 0.0, 0.1809], ["N", 0.6667, 0.3333, 0.1809], ["N", 0.8333, 0.6667, 0.1809], ["N", 0.8333, 0.1667, 0.1809], ["Ga", 0.0, 0.5, 0.2229], ["Ga", 0.1667, 0.8333, 0.2229], ["Ga", 0.0, 0.0, 0.2229], ["Ga", 0.1667, 0.3333, 0.2229], ["Ga", 0.3333, 0.6667, 0.2229], ["Ga", 0.3333, 0.1667, 0.2229], ["Ga", 0.5, 0.5, 0.2229], ["Ga", 0.6667, 0.8333, 0.2229], ["Ga", 0.5, 0.0, 0.2229], ["Ga", 0.6667, 0.3333, 0.2229], ["Ga", 0.8333, 0.6667, 0.2229], ["Ga", 0.8333, 0.1667, 0.2229], ["N", 0.1667, 0.6667, 0.2366], ["N", 0.3333, 1.0, 0.2366], ["N", 0.1667, 0.1667, 0.2366], ["N", 0.3333, 0.5, 0.2366], ["N", 0.5, 0.8333, 0.2366], ["N", 0.5, 0.3333, 0.2366], ["N", 0.6667, 0.6667, 0.2366], ["N", 0.8333, 1.0, 0.2366], ["N", 0.6667, 0.1667, 0.2366], ["N", 0.8333, 0.5, 0.2366], ["N", 0.0, 0.8333, 0.2366], ["N", 1.0, 0.3333, 0.2366], ["H", 0.3333, 1.0, 0.2585], ["H", 0.1667, 0.1667, 0.2585], ["H", 0.3333, 0.5, 0.2585], ["H", 0.5, 0.8333, 0.2585], ["H", 0.6667, 0.6667, 0.2585], ["H", 0.6667, 0.1667, 0.2585], ["H", 0.8333, 0.5, 0.2585], ["H", 0.0, 0.8333, 0.2585], ["H", 1.0, 0.3333, 0.2585], ["O", 0.6382, 0.2135, 0.8967], ["O", 0.645, 0.8205, 0.9627], ["O", 0.9041, 0.1672, 0.6411], ["O", 0.7814, 0.2905, 0.8369], ["O", 0.4811, 0.7016, 0.7072], ["O", 0.3192, 0.7237, 0.6416], ["O", 0.819, 0.47, 0.8987], ["B", 0.3073, 0.8494, 0.6437], ["B", 0.3725, 0.319, 0.9065], ["O", 0.0058, 0.1417, 0.6848], ["B", 0.121, 0.8281, 0.888], ["O", 0.9538, 0.9521, 0.9611], ["B", 0.3975, 0.9211, 0.9133], ["O", 0.733, 0.6787, 0.8403], ["O", 0.2764, 0.4952, 0.7264], ["O", 0.3894, 0.2059, 0.6378], ["B", 0.2528, 0.3707, 0.8442], ["O", 0.1693, 0.8852, 0.7194], ["O", 0.0122, 0.8255, 0.9047], ["Y", 0.7064, 0.7527, 0.7214], ["B", 0.9879, 0.2879, 0.7633], ["B", 0.5258, 0.8581, 0.7563], ["B", 0.84, 0.401, 0.6541], ["B", 0.1068, 0.7793, 0.7392], ["O", 0.7209, 0.3728, 0.6403], ["Y", 0.093, 0.4913, 0.7088], ["O", 0.9741, 0.3155, 0.7347], ["Y", 0.0525, 0.6193, 0.7875], ["O", 0.3364, 0.0863, 0.8244], ["O", 0.657, 0.9006, 0.7461], ["O", 0.0815, 0.6427, 0.7359], ["O", 0.8416, 0.7542, 0.6838], ["O", 0.4175, 0.8386, 0.7372], ["O", 0.6313, 0.4484, 0.7567], ["B", 0.4086, 0.7804, 0.8076], ["Y", 0.9766, 0.6252, 0.93], ["B", 0.8721, 0.8286, 0.9486], ["Y", 0.2275, 0.6629, 0.8533], ["B", 0.2959, 0.0722, 0.7957], ["O", 0.2781, 0.708, 0.6918], ["O", 0.3681, 0.6582, 0.8905], ["O", 0.3314, 0.1349, 0.9599], ["Y", 0.9623, 0.9322, 0.7733], ["O", 0.2107, 0.3251, 0.9633], ["O", 0.5984, 0.0474, 0.8426], ["B", 0.4235, 0.7987, 0.7073], ["B", 0.4039, 0.076, 0.9493], ["O", 0.2047, 0.9316, 0.8705], ["B", 0.4528, 0.3508, 0.857], ["O", 0.2578, 0.327, 0.9137], ["O", 0.9805, 0.465, 0.9598], ["O", 0.0172, 0.0261, 0.6434], ["O", 0.4573, 0.7669, 0.8337], ["B", 0.9727, 0.3384, 0.9503], ["Y", 0.4162, 0.0722, 0.7294], ["B", 0.3165, 0.4532, 0.648], ["O", 0.3951, 0.4187, 0.844], ["O", 0.0634, 0.8026, 0.765], ["O", 0.3774, 0.0286, 0.92], ["O", 0.9112, 0.9292, 0.8747], ["Y", 0.5298, 0.6944, 0.931], ["O", 0.2687, 0.5184, 0.6675], ["O", 0.4574, 0.2856, 0.7253], ["O", 0.6368, 0.1372, 0.6663], ["B", 0.7396, 0.5655, 0.7698], ["O", 0.8457, 0.6711, 0.638], ["B", 0.9103, 0.8656, 0.8985], ["O", 0.4857, 0.9241, 0.6905], ["O", 0.1283, 0.7097, 0.8937], ["O", 0.3934, 0.8269, 0.9329], ["B", 0.8067, 0.7379, 0.6559], ["O", 0.0157, 0.5354, 0.8327], ["B", 0.7075, 0.2196, 0.6895], ["O", 0.5195, 0.5123, 0.9607], ["O", 0.9752, 0.7594, 0.8307], ["Y", 0.0482, 0.9571, 0.6921], ["B", 0.2949, 0.6512, 0.6674], ["B", 0.9783, 0.1207, 0.6563], ["O", 0.638, 0.3772, 0.9594], ["O", 0.2076, 0.4641, 0.8461], ["O", 0.0675, 0.3538, 0.9289], ["O", 0.7721, 0.698, 0.7622], ["O", 0.9233, 0.9443, 0.7282], ["O", 0.6042, 0.8331, 0.8897], ["B", 0.4674, 0.7903, 0.8861], ["B", 0.343, 0.1498, 0.6617], ["O", 0.4263, 0.8986, 0.8858], ["Y", 0.695, 0.8808, 0.8456], ["O", 0.5004, 0.3801, 0.9201], ["O", 0.1846, 0.7736, 0.9599], ["O", 0.7283, 0.802, 0.6444], ["O", 0.8284, 0.3507, 0.6825], ["B", 0.8595, 0.7728, 0.8294], ["O", 0.7363, 0.9227, 0.6885], ["O", 0.4531, 0.5246, 0.6401], ["O", 0.1508, 0.2358, 0.84], ["O", 0.0315, 0.3961, 0.7825], ["O", 0.8319, 0.1083, 0.8387], ["O", 0.8814, 0.2144, 0.9614], ["O", 0.6758, 0.1732, 0.7167], ["O", 0.2931, 0.0922, 0.6852], ["O", 0.498, 0.0542, 0.9634], ["B", 0.7243, 0.3402, 0.8984], ["O", 0.2163, 0.3295, 0.6378], ["O", 0.8589, 0.7009, 0.9591], ["O", 0.5125, 0.5276, 0.726], ["O", 0.1848, 0.8416, 0.64], ["O", 0.3706, 0.2573, 0.8802], ["O", 0.1618, 0.0549, 0.7933], ["O", 0.571, 0.3525, 0.8509], ["B", 0.1782, 0.334, 0.936], ["Y", 0.1055, 0.0177, 0.8405], ["B", 0.6959, 0.8878, 0.662], ["B", 0.5502, 0.9915, 0.6645], ["B", 0.4096, 0.5648, 0.7201], ["Y", 0.4573, 0.1037, 0.8625], ["O", 0.8135, 0.8178, 0.9211], ["O", 0.3698, 0.0694, 0.7729], ["B", 0.7321, 0.15, 0.8394], ["Y", 0.7966, 0.5042, 0.837], ["O", 0.6146, 0.9256, 0.6469], ["O", 0.9441, 0.151, 0.7696], ["Y", 0.8369, 0.0929, 0.7234], ["O", 0.9738, 0.4766, 0.6431], ["O", 0.2686, 0.7349, 0.8055], ["O", 0.3163, 0.648, 0.9636], ["O", 0.4332, 0.9727, 0.6421], ["B", 0.5281, 0.4119, 0.7364], ["B", 0.5515, 0.4182, 0.948], ["O", 0.8151, 0.5394, 0.7901], ["B", 0.2923, 0.7487, 0.9528], ["O", 0.504, 0.8353, 0.7851], ["O", 0.8759, 0.8976, 0.8175], ["Y", 0.9981, 0.3217, 0.8269]]}, "definitions": "The barrier for holes is the channel's valence edge less the insulator's, and that for electrons is the insulator's conduction edge less the channel's. By our own rule, the glass's valence edge passes over one filled level for every 20 anions, which in oxides usually puts it 0.2 to 0.7 eV under the highest, and with nitrogen can put it further. Its conduction edge passes over up to as many empty levels that are spread over fewer than ten atoms.", "run_times": ["r²SCAN and HSE06 on the channel's crystal (4 atoms): 11 s on 16 vCPUs (Intel Xeon).", "melt, quench and vibrations of the glass with PET-MAD, 6 runs (125 atoms): 1,434 to 1,742 s each on 4 vCPUs (Intel Xeon).", "r²SCAN relaxation of the glass in the DFT code, 6 runs (125 atoms): 213 to 490 s each on 16 vCPUs (AMD EPYC, Intel Xeon).", "levels of the glass in the DFT code, once with HSE06 and twice with dielectric-dependent PBE0, 6 runs (125 atoms): 249 to 910 s each on 16 vCPUs (AMD EPYC, Intel Xeon).", "melt and quench of the insulator on the channel with PET-MAD, 10 runs (302 atoms): 720 to 1,773 s each on 16 vCPUs (AMD EPYC, Intel Xeon).", "r²SCAN relaxation of the stack in the DFT code, 10 runs (392 atoms): 512 to 1,611 s each on 16 vCPUs (AMD EPYC, Intel Xeon)."]}